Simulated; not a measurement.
{"formula": "Rb2LuCuCl6", "space_group": "Fm-3m", "property": "refractive index and optical absorption", "method": {"name": "r²SCAN+rVV10 by independent particles, moved to HSE06's gap, without excitons, local fields, phonons or spin–orbit coupling", "program": "dft", "known_error": "In our tests on 54 crystals with direct gaps over 1.2 eV, it missed the refractive index measured below the gap by 3% on average, while Abbe numbers were about a quarter too high, and absorption near the edge was often only half the measured."}, "notes": ["The onsets rest on HSE06's gap, which is too narrow in such halides, and leave out excitons, which lower a real edge and so take back part of that error. In our tests on five, that gap lay from 1.5 eV under the measured edge of absorption to 0.3 above it.", "The remaining notes are on the crystal's structure and ground state.", "r²SCAN binds monovalent Cu in halides too weakly against divalent Cu and the metal, by 0.3 to 0.5 eV for each Cu atom in our tests against measurement. So it makes the real CuCl, CuBr and CuI unstable, and halides with less Cu too stable.", "r²SCAN+rVV10 puts Cu's and Ag's filled d levels too high, so such a compound's gap is typically 1 to 2 eV too narrow, and can close."], "values": {"refractive_index_at_long_wavelengths": 1.76, "electronic_permittivity": 3.1, "refractive_index_at_589_nm": 1.79, "abbe_number": 39, "onset_of_direct_absorption_at_1_per_μm_eV": 4.86, "onset_above_band_gap_eV": 0.38, "onset_of_direct_absorption_at_10_per_μm_eV": 5.04, "direct_absorption_at_589_nm_per_μm": 0, "efficiency_of_an_ideal_solar_cell_0.5_μm_thick_by_direct_absorption_percent": 0.0}, "structure": {"cell": {"a": 10.121}, "sites": [["Rb", "8c", 0.25, 0.25, 0.25], ["Lu", "4a", 0, 0, 0], ["Cu", "4b", 0.5, 0.5, 0.5], ["Cl", "24e", 0.2531, 0, 0]], "relaxed_in": "r²SCAN+rVV10", "starting_structure": "a calculated one from the Materials Project"}, "ground_state": {"method": "r²SCAN+rVV10", "program": "dft", "energy_above_hull_meV_per_atom": 24, "magnetic_order": "none"}, "notes_on_the_results": {"notes": ["Every transition is moved up by 1.54 eV, which makes the least direct gap 4.78 eV, as in HSE06. The band gap in HSE06 is 4.49 eV, and without phonons nothing is absorbed between the two.", "The transition across r²SCAN+rVV10's least direct gap, at Γ, is forbidden or nearly so: its Kane energy 2|p|²/m is under 0.01 eV. The first transition at that point whose mean Kane energy is 1 eV or more lies 2.69 eV higher.", "Up to 12 eV, the mean ε₂, smoothed by 0.1 eV, has 6 peaks, of which the lowest in energy and the most prominent are 0.71 at 5.1 eV, 2.0 at 5.7 eV, 6.2 at 8.2 eV and 4.2 at 10.9 eV."]}, "run_times": {"this_property": ["HSE06 single point with band energies (10 atoms, 3×3×3 k-mesh, bands at 3 k-points): 16 s on 16 vCPUs (Intel Xeon).", "r²SCAN+rVV10 single point with independent-particle optics (10 atoms, 4×4×4 k-mesh, 105 bands, k·p interpolation between the k-points): 26 s on 4 vCPUs (Intel Xeon).", "r²SCAN+rVV10 single point with independent-particle optics (10 atoms, 4×4×4 k-mesh, 1 k-point for the optics, 26 empty bands): 19 s on 4 vCPUs (Intel Xeon).", "Together these used 7.3 vCPU-minutes."]}}